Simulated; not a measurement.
{"formula": "WIr2Pt", "space_group": "Ama2", "property": "Mössbauer parameters", "of": {"nucleus": "193Ir"}, "method": {"name": "r²SCAN", "program": "dft", "known_error": "These runs use's own PAW data, which differ from the ground state's."}, "notes": ["Spin–orbit coupling is left out, which can move the gradients at and beside W, Ir and Pt. In our tests it moved some heavy elements' by next to nothing, and Bi's in Bi₂Se₃ by over half.", "Where the asymmetry is near 1, the signs and Vzz's axis say little.", "The line was fitted to shifts from −2.26 to +0.26 mm/s, so one outside that range may be further off."], "values": {"sites": {"Ir1": {"isomer_shift_mm_per_s": 0.15, "quadrupole_splitting_mm_per_s": 0.9, "Vzz_1e21_V_per_m2": 5.82, "asymmetry": 0.15, "Vzz_axis": "towards a neighbouring Pt"}, "Ir2": {"isomer_shift_mm_per_s": 0.31, "quadrupole_splitting_mm_per_s": 0.84, "Vzz_1e21_V_per_m2": 4.87, "asymmetry": 0.85, "Vzz_axis": "towards a neighbouring Pt"}}, "mean_isomer_shift_mm_per_s": 0.23}, "structure": {"cell": {"a": 4.446, "b": 9.593, "c": 5.518}, "sites": [["W", "4b", 0.25, 0.1689, 0], ["Ir", "4b", 0.25, 0.1682, 0.4943], ["Ir", "4b", 0.25, 0.4202, 0.7504], ["Pt", "4b", 0.25, 0.4148, 0.254]], "relaxed_in": "r²SCAN", "starting_structure": "a calculated one from the Open Quantum Materials Database"}, "ground_state": {"method": "r²SCAN", "program": "dft", "energy_above_hull_meV_per_atom": 80, "magnetic_order": "none"}, "notes_on_the_results": {"notes": ["The parameters are for atoms at rest. Velocities are for the γ ray of 73 keV. The splitting has the sign of eQVzz, for the ground level's tabulated quadrupole moment Q of +751 mb (Stone, IAEA, INDC(NDS)-0833, 2021). A site's number counts its element's sites in the structure's order.", "By Löwdin's projections in the DFT code, Ir1's d orbitals hold 7.92 electrons, and dxy + dx²−y² − (dxz + dyz)/2 − dz² is −0.02, with z along the axis of Vzz; Ir2's d orbitals hold 7.88 electrons, and dxy + dx²−y² − (dxz + dyz)/2 − dz² is −0.06, with z along the axis of Vzz. These counts move charge from anions to cations, so they compare only between sites with like neighbours, and to about 0.03 electron. A positive imbalance makes Vzz more positive, but uneven p orbitals, which aren't counted, often outweigh it.", "The isomer shift is against Ir metal, from the density at the nucleus by a straight line that is fitted to the measured shifts of 7 sites. So few sites make the known error itself unsure, and five of them are complex ions, which we calculated in salts of our own choice."]}, "run_times": {"this_property": ["r²SCAN single point with electric field gradients (8 atoms, 3,240 k-points): 2.1 min on 4 vCPUs (Intel Xeon).", "r²SCAN single point with electric field gradients on a coarser k-mesh as a check (8 atoms, 1,728 k-points): 2.8 min on 4 vCPUs (Intel Xeon).", "r²SCAN single point (8 atoms, 768 k-points): 51 s on 4 vCPUs (AMD EPYC).", "Together these used 23 vCPU-minutes."]}}